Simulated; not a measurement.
{"formula": "FePd5Au6", "space_group": "Immm", "property": "magnetocrystalline anisotropy and orbital moments", "method": {"name": "r²SCAN with spin–orbit coupling, in the projected form, by second variation, summed by tetrahedra", "program": "dft", "known_error": "On 20 ferromagnetic metals in our tests, given their measured structures and orders, it had the measured easy direction for 16 and the anisotropy constant within a factor of two for 10, but another order can reverse its sign. r²SCAN has no unique form for spins that can tilt. On 60 random magnets with small cells, in the DFT code but with smearing, older PAW data and coarser k-meshes, the spin–orbit part in its multicollinear form, which we trust less, differed from the projected form's by a median of 21%, and had the other sign for 6. In the projected form, second variation came within 10% of self-consistent runs for 56 of the 58 of those that had both."}, "notes": ["The anisotropy field is 2K/M, the magnetic hardness is √(K/μ₀M²), and the bound on the energy product is for a coercivity as large as that field.", "The anisotropy is for 0 K, and includes the dipolar energy. We haven't tested the orbital moments against measurements.", "An element's sites are numbered as they come in the structure.", "The remaining notes are on the crystal's structure and ground state.", "r²SCAN puts the magnetic metals Cr, Fe and Co too low in energy beside many of their compounds, so one that has been made can seem unstable, most of all where that element is among its competing phases.", "r²SCAN can give a metal moments that are too large, or that the real one lacks, and can choose the wrong order."], "caution": "Some of these results are doubtful; see the notes after them.", "structure": {"cell": {"a": 3.984, "b": 8.056, "c": 11.978}, "sites": [["Fe", "2a", 0, 0, 0], ["Pd", "2d", 0.5, 0, 0.5], ["Pd", "4i", 0, 0, 0.33], ["Pd", "4j", 0.5, 0, 0.1557], ["Au", "4h", 0, 0.246, 0.5], ["Au", "8l", 0, 0.2505, 0.1663]], "relaxed_in": "r²SCAN", "starting_structure": "a calculated one from the Alexandria database"}, "values": {"anisotropy_constant_MJ_per_m3": 0.39, "anisotropy_energy_meV_per_magnetic_atom": 0.47, "easy_axis": "a", "hard_axis": "c", "direction_is_clear_of_the_k_point_error": true, "anisotropy_field_T": 3.9, "magnetic_hardness_parameter": 2.82, "bound_on_the_energy_product_kJ_per_m3": 12, "spin_magnetisation_T": 0.25, "orbital_moments_μB": {"spins along a": {"Fe": 0.006, "Pd3": 0.022, "Au1": 0.013, "Au2": 0.017}, "spins along b": {"Fe": 0.052, "Pd3": 0.026, "Au1": 0.016, "Au2": 0.013}}}, "ground_state": {"method": "r²SCAN", "program": "dft", "energy_above_hull_meV_per_atom": 36, "magnetic_order": "ferromagnetic"}, "notes_on_the_results": {"notes": ["Spin–orbit coupling is added to the collinear state by second variation. In r²SCAN the spin moments within atomic spheres are Fe 3.57, Pd2 0.04, Pd3 0.18, Au1 0.03 μB.", "The easiest direction is a. Spins along b cost 0.47 meV per magnetic atom more, and along c, the hardest, 0.71. The barrier between the first two is K = 0.390 MJ/m³, to within about 0.048 from the k-points and how they are summed.", "In meV per magnetic atom, the energy along b less that along a is made of +0.319 from spin–orbit coupling in second variation with smearing, +0.115 from removing the smearing and +0.035 from the dipolar fields between the atoms (without a sample's shape). Half the change in each element's spin–orbit energy is Fe −0.726, Pd +0.196, Au +0.742. That splits what two elements cause together equally between them, and would add up to the first part if second order were exact.", "Orbital moments are means over a site's atoms, projected on orthogonalised (Löwdin) atomic orbitals, in second variation, and positive where parallel to the atom's spin.", "The elements' parts nearly cancel, so second variation may be far off a self-consistent result.", "The dipolar part is summed over the spin density of the run without spin–orbit coupling. It leaves out each atom's field on itself, taking an atom to be all the points that lie nearest to it.", "In its projected form, r²SCAN sees the spin density only along the direction that is being tested, so a tilt of the spins away from that direction has no exchange field.", "The finest k-mesh has 3,000 points. The directions' energies are summed on it by tetrahedra, which have no smearing but converge more slowly with the k-mesh. The density, the spin and orbital moments and the elements' shares have a Gaussian smearing of 0.1 eV. The PAW data and the cutoff, of 561 eV, are the defaults of the DFT code."]}, "run_times": {"this_property": ["r²SCAN single point (12 atoms, 375 k-points, spin-polarised): 62 s on 8 vCPUs (Intel Xeon).", "NumPy and SciPy, dipolar sum over the spin density: 8 s on 8 vCPUs (Intel Xeon).", "r²SCAN single point with force-theorem magnetic anisotropy, continued from the converged state (12 atoms, 375 k-points, 3,000-point k-mesh for the non-self-consistent bands, spin-polarised): 11 min on 8 vCPUs (Intel Xeon).", "Together these used 1.7 vCPU-hours."]}}